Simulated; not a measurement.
{"formula": "Mg3[BPO4(OH)3]2·6H2O", "space_group": "P-1", "property": "orbital make-up of the electronic states", "method": {"name": "r²SCAN+rVV10, with Löwdin's projections of the states", "program": "our DFT code", "known_error": "In our tests on 61 crystals, our DFT code and VASP agreed within 0.05 eV on a centre and 1 point on a share nine times in ten, but another choice of orbitals often changes a share by 10 to 60% of itself, and typically moves a centre by 0.1 eV, or by 0.3 for an early metal's d and 0.7 for a metal's p."}, "notes": ["Our DFT code projects the states on free atoms' orbitals, made orthogonal by Löwdin's method, and our own script averages over energy, so counts and shares are approximate.", "A shell's centre is the mean energy of the middle 80% of its filled states, over all its element's atoms, and its marks are the means around their 10% and 90% points. Its count includes its share of the bonds, so a formally empty shell has one too.", "What a shell has below the lowest energy that is counted, as in the 2s bands of N, O and F, is left out, so its count can be short.", "Energies are from the valence-band top, and states are counted down to −12 eV. A shell may have gaps between its marks, so its centre is a mean and needn't be a level. Weight in a distant band can pull a mark far out, and the centre too.", "The shares of the highest filled and the lowest empty state are means over any states that are degenerate with them. Those within 0.3 eV can differ, since a flatter band nearby can outweigh that state.", "The remaining notes are on the crystal's structure and ground state.", "The gap in r²SCAN+rVV10 is typically 20 to 30% too narrow, by our tests."], "caution": "Some of these results are doubtful; see the notes after them.", "values": {"filled_shells": {"H 1s": {"electrons_per_atom": 0.4, "centre_eV": -6.63, "lower_mark_eV": -7.6, "upper_mark_eV": -3.8}, "B 2p": {"electrons_per_atom": 1.1, "centre_eV": -5.63, "lower_mark_eV": -7.6, "upper_mark_eV": -2.7}, "P 3p": {"electrons_per_atom": 1.1, "centre_eV": -4.67, "lower_mark_eV": -7.0, "upper_mark_eV": -2.3}, "O 2p": {"electrons_per_atom": 5.1, "centre_eV": -3.12, "lower_mark_eV": -7.1, "upper_mark_eV": -0.5}}, "shares_within_0.3_eV_of_the_valence_band_top_percent": {"O 2p": 98, "the rest": 1}, "shares_within_0.3_eV_of_the_conduction_band_bottom_percent": {"H 1s": 40, "O 2p": 4, "the rest": 55}, "shares_of_the_highest_filled_state_percent": {"O 2p": 99, "the rest": 1}, "shares_of_the_lowest_empty_state_percent": {"H 1s": 39, "O 2p": 2, "the rest": 58}}, "structure": {"cell": {"a": 6.25, "b": 6.286, "c": 9.689, "alpha": 83.33, "beta": 83.95, "gamma": 73.34}, "sites": [["Mg", "1a", 0, 0, 0], ["Mg", "2i", 0.3196, 0.3357, 0.3336], ["H", "2i", 0.1368, 0.3416, 0.8465], ["H", "2i", 0.1468, 0.1548, 0.5682], ["H", "2i", 0.158, 0.3869, 0.5998], ["H", "2i", 0.2962, 0.6878, 0.1228], ["H", "2i", 0.3156, 0.6751, 0.4642], ["H", "2i", 0.3464, 0.1352, 0.8546], ["H", "2i", 0.3224, 0.3378, 0.0502], ["H", "2i", 0.4435, 0.6669, 0.8967], ["H", "2i", 0.5161, 0.9065, 0.3655], ["B", "2i", 0.236, 0.8739, 0.2873], ["P", "2i", 0.1367, 0.7551, 0.7218], ["O", "2i", 0.0114, 0.0132, 0.3391], ["O", "2i", 0.0131, 0.5788, 0.7115], ["O", "2i", 0.1716, 0.7678, 0.8741], ["O", "2i", 0.2146, 0.216, 0.9099], ["O", "2i", 0.2298, 0.8441, 0.1405], ["O", "2i", 0.2382, 0.26, 0.5448], ["O", "2i", 0.2806, 0.6612, 0.3692], ["O", "2i", 0.3551, 0.7116, 0.631], ["O", "2i", 0.4025, -0.0058, 0.3035], ["O", "2i", 0.3914, 0.3947, 0.1187]], "relaxed_in": "r²SCAN+rVV10", "starting_structure": "a measured one from the Crystallography Open Database"}, "ground_state": {"method": "r²SCAN+rVV10", "program": "our DFT code", "energy_above_hull_meV_per_atom": 0, "magnetic_order": "none"}, "notes_on_the_results": {"notes": ["The rest of the states lies in shells that aren't named, such as most elements' outer s, or in no orbital, as between the atoms. At the conduction-band bottom it is so large that the named shells are a poor description. Most metals' empty p shells aren't projected on, so their neighbours' counts and shares take in part of that weight."]}, "run_times": {"this_property": ["Our DFT code, r²SCAN+rVV10 single point with density of states (45 atoms, 75 k-points, 600-point k-mesh for the density of states): 1.8 min on 16 vCPUs (AMD EPYC)."]}}